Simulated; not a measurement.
{"formula": "NaLaMgH6", "space_group": "P3", "property": "band gap", "method": {"name": "HSE06, without phonons or spin–orbit coupling, but for the values that name the coupling", "program": "dft", "known_error": "In our tests on crystals other than halides to which it gave 4 to 6 eV, HSE06 missed 14 measured band gaps by 0.4 eV on average, nearly always too narrow, and 28 edges of absorption by as much, either way."}, "notes": ["HSE06's band edges were sought on its k-mesh, at points where the ground state's bands lie at or near their edges, and where its own levels pointed to a narrower gap. So a place that symmetry doesn't fix is usually taken from those bands, and is only rough.", "Coordinates of k are in the reciprocal axes of the conventional cell."], "structure": {"cell": {"a": 5.387, "c": 3.968}, "sites": [["Na", "1a", 0, 0, 0], ["La", "1b", "1/3", "2/3", 0.4764], ["Mg", "1c", "2/3", "1/3", 0.7969], ["H", "3d", 0.0463, 0.4586, 0.975], ["H", "3d", 0.3339, 0.2243, 0.5032]], "relaxed_in": "r²SCAN", "starting_structure": "a calculated one, made by putting other elements into a structure from the Materials Project or the Crystallography Open Database and relaxing it with the learned potential PET-OMat"}, "values": {"band_gap_eV": 4.12, "gap_type": "indirect", "valence_top_at": "near k = (0.33, 0.33, 0.01)", "conduction_bottom_at": "near k = (0.5, 0, 0.25)", "least_direct_gap_eV": 4.39, "least_direct_gap_at": "M", "band_gap_with_spin_orbit_eV": 4.11}, "ground_state": {"method": "r²SCAN", "program": "dft", "energy_above_hull_meV_per_atom": 24, "band_gap_eV": 3.42, "magnetic_order": "none"}, "notes_on_the_results": {"notes": ["The gap with spin–orbit coupling is HSE06's, less the 0.01 eV that the coupling takes from the gap in r²SCAN on this structure."]}, "run_times": {"this_property": ["HSE06 single point with band energies (9 atoms, 48 k-points, bands at 3 k-points): 12 s on 16 vCPUs (AMD EPYC).", "r²SCAN+SOC single point with band energies (9 atoms, 96 k-points, with a search for the band edges over many further k-points): 30 s on 16 vCPUs (Intel Xeon).", "Together these used 11 vCPU-minutes.", "Of these, the runs added for a study of the band edges with spin–orbit coupling (methods run: r²SCAN+SOC) used 8.0 vCPU-minutes.", "A calculation may also rest on runs that weren't added for it."]}}